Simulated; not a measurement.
{"formula": "CuAlO2", "space_group": "R-3m", "property": "the electronic and static permittivities, Born charges and optical vibrations at Γ", "method": {"name": "the dielectric response, starting from the crystal as relaxed in HSE06+D3", "program": "our DFT code", "run_in": "HSE06+D3", "as_run": ["Our DFT code calculated the response to a field and the vibrations at Γ by perturbation theory in HSE06+D3, for the relaxed crystal."], "by_quantity": ["birefringence: HSE06+D3, of the electrons alone, at long wavelengths; in size", "refractive index: HSE06+D3, of the electrons alone, at long wavelengths"], "in_general": "Perturbation theory gives the electronic permittivity and, except in most magnets, the Born charges. Where it can't take the ground state's functional, another stands in. Harmonic vibrations give the ions' part. Against measurements, r²SCAN's electronic permittivity was typically 5% off (HSE06's 2%), at worst 31% high or 66% low, and the top frequency 3%. Across 120 crystals, r²SCAN's static permittivity was typically 4% off below 20, and 21% above. Our DFT code gives the electrons' response and force constants. A repeat uses VASP. Our own scripts take slopes where runs give only forces or Berry phases, impose symmetry and sum rules, find the modes, and apply Gonze and Lee's formulas."}, "notes": ["Our DFT code calculated the response to a field and the vibrations at Γ by perturbation theory in HSE06+D3, for the relaxed crystal."], "structure": {"cell": {"a": 2.821, "c": 16.849}, "sites": [["Cu", "3a", 0, 0, 0], ["Al", "3b", 0, 0, 0.5], ["O", "6c", 0, 0, 0.1097]], "relaxed_in": "HSE06+D3", "starting_structure": "a calculated one from the Materials Project"}, "values": {"electronic_permittivity": 4.62, "static_permittivity": 8.3, "refractive_index": 2.15, "birefringence": 0.279, "lowest_optical_vibration_at_Γ_in_cm⁻¹": 150, "highest_vibration_at_Γ_without_the_longitudinal_shift_in_cm⁻¹": 796, "highest_vibration_at_Γ_with_the_longitudinal_shift_in_cm⁻¹": 914}, "notes_on_the_results": {"notes": ["Electronic permittivity ε∞, with the ions held: 5.01 in the plane of a and b and 3.84 along c, with a mean of 4.62. Well below the gap and above the vibrations, the mean gives a refractive index of 2.150, and the birefringence is 0.279, with the lower index for a field along c.", "Born charges in e, as means over directions: Cu +1.05 (principal values +0.84, +0.84 and +1.45), Al +3.00, O −2.03.", "Static permittivity, with the ions free and the cell held: 9.45 in the plane of a and b and 6.04 along c, with a mean of 8.31. Of the 3.69 that the ions add to the mean, 2.60 comes from the vibration at 521 cm⁻¹ (kinetic energy 50% O and 50% Al), 0.73 from that at 729 cm⁻¹ (63% O and 33% Al) and 0.36 from that at 150 cm⁻¹ (48% Cu, 28% Al and 24% O). The polar vibrations' mean frequency, weighted by what each adds and taken over inverse squares, is 370 cm⁻¹.", "Optical vibrations at Γ, without the longitudinal shift, in cm⁻¹: 150* (×2), 435 (×2), 479*, 521* (×2), 729*, 796. Those marked * are infrared-active. The lowest one's kinetic energy is 48% Cu, 28% Al and 24% O, and the highest one's 100% O. With the field that a long polar wave brings, the highest frequency in any direction is 914 cm⁻¹, and that vibration's kinetic energy is 63% O and 33% Al."]}, "run_times": {"this_calculation": ["Our DFT code, HSE06+D3 DFPT Γ-point phonons with their ground state (4 atoms, 400 k-points): 39 s on 16 vCPUs (AMD EPYC).", "Our DFT code, HSE06 single point (4 atoms, 128 k-points): 3 s on 16 vCPUs (AMD EPYC).", "Our DFT code, HSE06 DFPT permittivity and Born charges with their ground state (4 atoms, 128 k-points, 128-point k-mesh for the field's response in a reduced basis, 5×5×5 k-mesh for the exact exchange in that response): 2.5 min on 16 vCPUs (AMD EPYC).", "Together these used 51 vCPU-minutes."]}}